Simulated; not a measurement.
{"formula": "TiO2", "space_group": "I4_1/amd", "property": "relaxed structure and ground state", "method": {"name": "r²SCAN+rVV10", "program": "dft", "in_general": "The crystal is relaxed with density functional theory in a plane-wave PAW code, using r²SCAN+rVV10, with spin. That is r²SCAN, a meta-GGA functional, with the nonlocal rVV10 term for dispersion forces. DFT starts from a learned potential's guess (PET-MAD or PET-OMat) where that lies near the starting structure, and from the starting structure too where the guess goes far. A few collinear magnetic orders are tried wherever a moment survives, and the relaxation keeps the starting symmetry unless such an order lowers it. All this is at 0 K, for perfectly ordered crystals, without zero-point energy, spin–orbit coupling or a Hubbard U."}, "structure": {"origin_choice": 2, "cell": {"a": 3.776, "c": 9.529}, "sites": [["Ti", "4a", 0, 0.75, 0.125], ["O", "8e", 0, 0.25, 0.0831]], "relaxed_in": "r²SCAN+rVV10", "starting_structure": "a measured one from the Crystallography Open Database", "before_relaxation": {"space_group": "I4_1/amd", "origin_choice": 2, "cell": {"a": 3.785, "c": 9.52}, "sites": [["Ti", "4a", 0, 0.75, 0.125], ["O", "8e", 0, 0.25, 0.0852]]}}, "values": {"volume_Å3_per_atom": 11.32, "density_g_per_cm3": 3.91, "formation_energy_eV_per_atom": -3.373, "cohesive_energy_eV_per_atom": 6.91, "band_gap_eV": 2.51, "least_direct_gap_eV": 2.87, "magnetic_order": "none"}, "measured": ["Measured at 298 K: a = 3.785 Å and c = 9.520 Å (Rezaee et al., CrystEngComm, 2011; COD 7206075). The relaxed volume is 0.4% smaller. In the measured cell, the relaxed fractional coordinates put every atom within 0.02 Å of its measured place."], "notes_on_the_results": {"notes": ["Relaxed TiO₂: space group I4_1/amd, 6 atoms in the primitive cell, 11.32 Å³ per atom, 3.91 g/cm³", "Neighbours: Ti has 6 O (4 at 1.93 and 2 at 1.98 Å) [TiO₆ octahedron, angles 78 to 102°]. O has 3 Ti (2 at 1.93 and 1 at 1.98 Å). The shortest Ti–Ti distance is 3.04 Å.", "Formation energy: −3.373 eV per atom, from ω-Ti (space group P6/mmm, lower in r²SCAN+rVV10 than its usual form) and O₂ molecules.", "Magnetism: no moments survive from a start with parallel spins.", "Band gap (r²SCAN+rVV10): 2.51 eV, indirect, from a point near k = (0.44, 0.44, 0) to Γ. The least direct gap is 2.87 eV, at a point near k = (0, 0, 0.56). Here k is in the reciprocal axes of the conventional cell."]}, "run_times": {"this_calculation": ["r²SCAN+rVV10 single point, 2 runs (6 atoms): 4 s (147 k-points, spin-polarised) and 4 s (576 k-points) on 4 vCPUs (AMD EPYC).", "r²SCAN+rVV10 relaxation (6 atoms, 147 k-points, 6 steps): 5 s on 4 vCPUs (AMD EPYC).", "r²SCAN+rVV10 single point with band energies, 2 runs (6 atoms, 147 k-points): 3 s (bands at 16 k-points) and 4 s (bands at 100 k-points) on 4 vCPUs (AMD EPYC).", "Together these used 80 vCPU-seconds."]}}